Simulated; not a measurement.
{"formula": "Cs3UNp2Se6", "space_group": "C2/m", "property": "Bader charges", "method": {"name": "r²SCAN+rVV10, with Bader's analysis of the density", "program": "our DFT code", "known_error": "In our tests on over 100 crystals, our DFT code's and VASP's mean charges of an element differed by 0.01 e in the median, and by about 0.3 e at most, in perchlorates, where our DFT code's match a calculation with all the electrons."}, "notes": ["A Bader charge is not an oxidation state: in a salt it's usually smaller, and in an alloy it also counts how the atoms share the space.", "Our own script averages the atoms' charges, and gives any maximum of the density on a bond between two like atoms of a non-metal or metalloid to those atoms.", "The values leave out spin–orbit coupling.", "The remaining notes are on the crystal's structure and ground state.", "A partly filled 5f shell has several states in r²SCAN, and a calculation can end in one that is up to 0.1 eV per atom above the lowest, with another gap and another ranking of the magnetic orders.", "The ground state's moments on uranium and neptunium are the spins alone, without the orbital moments that spin–orbit coupling brings. The real moments on uranium and neptunium, and their order, may be quite different, or they may vanish.", "r²SCAN puts the filled 5f levels of uranium and neptunium too high and the empty ones too low, so the real gap may be much wider than r²SCAN's.", "With spin–orbit coupling a gap in r²SCAN+rVV10 is usually too narrow, so it needn't be nearer the real one than the gap without.", "r²SCAN+rVV10 can choose the wrong magnetic order, or give one to a crystal that really has none."], "caution": "The crystal's structure or ground state is in some doubt; see the notes after the results.", "structure": {"cell": {"a": 7.525, "b": 13.04, "c": 8.707, "beta": 106.86}, "sites": [["Cs", "2a", 0, 0, 0], ["Cs", "4g", 0, 0.3331, 0], ["U", "2d", 0, 0.5, 0.5], ["Np", "4h", 0, 0.1665, 0.5], ["Se", "4i", 0.2296, 0, 0.6908], ["Se", "8j", 0.2306, 0.3334, 0.6906]], "relaxed_in": "r²SCAN+rVV10", "starting_structure": "a calculated one from the Alexandria database"}, "values": {"mean_charges_e": {"Cs": 0.77, "U": 1.86, "Np": 1.79, "Se": -1.29}, "mean_basin_volumes_Å3": {"Cs": 38.1, "U": 23.1, "Np": 22.8, "Se": 37.6}}, "ground_state": {"method": "r²SCAN+rVV10", "program": "our DFT code", "energy_above_hull_meV_per_atom": 0, "magnetic_order": "ferromagnetic", "kind_of_order_is_decided_in_this_method": false}, "notes_on_the_results": {"notes": ["The remaining notes are on the crystal's structure and ground state.", "The magnetic order is undecided, since an order that lay near or below parallel spins in rougher runs has no final run on this structure.", "Relaxing the crystal in its magnetic order failed or led to another order, so its structure is not its own minimum."]}, "run_times": {"this_property": ["Our DFT code, r²SCAN+rVV10 single point with Bader charges, with its SCF unconverged (24 atoms, 60 k-points, spin-polarised): 15 min on 16 vCPUs (Intel Xeon).", "Our DFT code, r²SCAN+rVV10 single point with Bader charges (24 atoms, 60 k-points, spin-polarised): 46 min on 32 vCPUs (Intel Xeon).", "Together these used 29 vCPU-hours."]}}